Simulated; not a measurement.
{"film": "organosilicate glass (SiCOH) with CH₂ as a quarter of its bridges", "guest": "W", "charge": "+1", "method": "Plane-wave PAW DFT in our DFT code, at Γ, in fixed periodic cells with one added atom of the guest. Many starts were proposed by a learned potential, and r²SCAN found every structure here, with a cutoff of 330 eV, coarse grids and a held total spin. Energies are single points at those structures, with a free spin and the program's search for lower electronic states, in r²SCAN, r²SCAN+rVV10 and PBEsol at 570 eV, and in HSE06 and DD-PBE0 at 510 eV. (The cutoffs are smooth, and the program's warnings quote their upper ends, 10% higher.) Another method may prefer another site, spin or path than r²SCAN's. DD-PBE0 is PBE0 with 1/ε∞ of exact exchange, here 0.44. A full shell with a wide gap was tested for a magnetic state only in r²SCAN. There is no spin–orbit coupling, and no thermal or zero-point term. A cell's highest filled and lowest empty Kohn–Sham levels are given where they lie at the guest, shifted for its images, which can put them outside the gap.", "cells": "The film is modelled by 5 periodic cells, with no surface, which were chosen from 12 for a low energy and a wide gap. Each was built from chosen groups, with no dangling bond, by Wooten, Winer and Weaire's bond switching on our own rough springs, at a chosen 1.75 g/cm³, so its chemistry is assumed, and a deposited film has more defects. The learned potential PET-MAD-S 1.6 then relaxed each, with or without a brief anneal, and kept whichever of 50 or more local disturbances lowered it, and r²SCAN+rVV10 relaxed it to zero stress. This record uses 3 of them.", "check_against_measurements": "This film and charge haven't been checked. In the method's main check, which it missed, singly charged ions' barriers in SiO₂ and As₂Se₃ were about a quarter too low. Six looser comparisons were from 56% too low to 31% too high, and four disputed or doubtful measurements were missed by factors of 2 to 9.", "known_errors": "Cells' barriers scatter by a median 21% of their mean. A missed chain leaves a barrier too high, and a missed site too low. Searched twice as hard from another seed, 11 barriers under 2.8 eV moved by a mean of 7% (37% at worst). Higher ones are usually too high: 11 moved by a mean of 12% (39% at worst), mostly downwards. The RPA, at r²SCAN's structures, differed from 113 full shells' barriers by a mean of 4%, and VASP's r²SCAN from 14 barriers by 1%. In cells four times as large, 9 barriers at charge +1 moved by a mean of 1.4%, and 3 other saddles weren't found again. Real films have rarer and deeper traps, and other defects, than a few small cells do.", "film_alone": {"atoms_in_a_cell": {"Si": 32, "C": 16, "O": 48, "H": 32}, "density_g_per_cm3": 1.85, "r²SCAN_permittivity_at_Γ_as_a_median_of_three_cells": {"static": 3.51, "optical": 2.25}, "gap_at_Γ_eV": {"r²SCAN": 5.6, "r²SCAN+rVV10": 5.43, "PBEsol": 5.04, "HSE06": 6.34, "DD-PBE0": 8.67}}, "definitions": "A cell's barrier is the highest top on the lowest chain of hops found that takes the guest from its lowest site to a site at least 10 Å away, and counts from the lowest site. The search, in r²SCAN, pulled the guest from the low sites in many directions, ran elastic bands between some of them, converged the saddles that mattered, and relaxed to both sides of each. The other methods were run only at the first site and r²SCAN's one or two highest tops, so they can miss their own highest. It's that atom's own barrier, with no field and no other defect. The charge is the whole cell's, and the barrier has no correction for its images. The film's strain energy is that of its atoms as they stand, with the guest taken away, over the untouched film. Its lasting change compares the last site with the first, each emptied and relaxed. Two of the film's atoms count as bonded up to 0.33 Å over their covalent radii's sum, unless both are Si, Ge, B or P and they share two or more N, O or C neighbours. A bond is listed as broken or made only if their distance also changes by over 0.5 Å, and a metal's contacts with metals, Si or Ge aren't listed.", "this_charge's_mean_energy_over_the_stablest_at_mid-gap_eV": {"r²SCAN": 0.88, "HSE06": 0.59}, "mean_barrier_eV": {"r²SCAN+rVV10": 4.25, "PBEsol": 4.57, "HSE06": 4.17, "DD-PBE0": 4.18}, "methods_spread_percent_of_r²SCAN's": 9, "methods_agree_on_the_cells'_order": true, "rates": {"about": "log₁₀ of the rate a second of such a move, from each method's mean barrier, with an assumed prefactor of 10¹³ a second, no field, and the film and the charge unchanged. An error of 0.2 eV is 1.5 powers of ten at 400 °C.", "100 °C": {"r²SCAN": -44.3, "r²SCAN+rVV10": -44.4, "PBEsol": -48.7, "HSE06": -43.3, "DD-PBE0": -43.5, "r²SCAN's_slowest_and_fastest_cells": [-61.4, -24.9]}, "400 °C": {"r²SCAN": -18.7, "r²SCAN+rVV10": -18.8, "PBEsol": -21.2, "HSE06": -18.2, "DD-PBE0": -18.3, "r²SCAN's_slowest_and_fastest_cells": [-28.2, -8.0]}}, "by_cell": {"cell 1": {"search": "10 paths that a learned potential proposed, 213 pulls (43 of them drawing together atoms of the film that had lost a bond) and 11 bands met 213 sites and 35 converged saddles, in 14,395 force calls, of which the last 7,710 gained little or nothing.", "barrier_eV": {"PBEsol": 6.01, "HSE06": 5.37, "DD-PBE0": 5.44}, "r²SCAN": {"lowest_site": {"film's_bonds_changed": {"broken": {"C–H": 2}}, "neighbours_Å": "H 1.69, H 1.70, C 1.83, O 2.23, O 2.24, O 2.36", "guest's_Bader_charge_e": 1.92, "cell's_moment_μB": 1.0, "guest's_Hirshfeld_moment_μB": 0.89, "highest_filled_level": {"over_the_film's_valence_edge_eV": 0.53, "share_on_the_guest": 0.59}, "lowest_empty_level": {"over_the_film's_valence_edge_eV": 2.47, "share_on_the_guest": 0.53}, "film's_strain_energy_eV": 9.67, "atoms_within_3.6_Å_of_the_guest_xyz": "H 1.48 -0.75 -0.35; H -1.27 -0.91 -0.66; C 0.27 1.18 -1.37; O 0.90 0.73 1.91; O -1.52 1.00 1.32; O 0.03 -1.95 1.33; Si 1.26 2.56 -0.60; Si -0.57 1.00 2.70; H 0.53 -2.43 -1.60; O 0.39 3.17 0.65; Si -0.46 1.13 -3.04; Si 1.11 -3.08 0.66; Si 2.50 1.30 1.90; C 2.82 1.96 0.20; O -0.91 -0.43 3.35; Si -0.56 -1.96 2.88; H 3.34 1.23 -0.41"}, "highest_top": {"distance_from_the_lowest_site_Å": 11.1, "film's_bonds_changed_since_then": "none", "neighbours_Å": "H 1.76, H 1.79, O 2.17, O 2.22, H 2.23, O 2.27, C 2.29", "guest's_Bader_charge_e": 1.56, "cell's_moment_μB": 1.0, "guest's_Hirshfeld_moment_μB": 1.35, "highest_filled_level": {"over_the_film's_valence_edge_eV": 0.91, "share_on_the_guest": 0.33}, "lowest_empty_level": {"over_the_film's_valence_edge_eV": 2.57, "share_on_the_guest": 0.56}, "film's_strain_energy_eV": 9.71, "atoms_within_3.6_Å_of_the_guest_xyz": "H 0.04 -0.46 1.70; H 0.43 -1.22 1.23; O -1.65 -1.39 0.21; O -0.53 1.76 1.24; H 1.87 -1.12 -0.46; O 1.80 0.86 1.08; C -0.79 1.26 -1.75; C 1.18 -1.76 -1.03; Si -0.52 -2.50 -0.47; Si 1.02 2.37 1.18; H 1.26 -1.50 -2.09; Si -2.31 -1.31 1.79; Si -2.14 1.77 1.71; O -2.41 0.24 2.23; Si -0.39 3.04 -1.30; C 1.27 3.20 -0.42"}, "hops": [{"top_eV": 2.48, "top_is": "the highest point of a pull or a band, as no saddle converged", "neighbours_at_the_top_Å": "H 1.65, H 1.66, C 1.79, H 2.19", "next_site_eV": 1.25, "neighbours_there_Å": "H 1.65, H 1.67, C 1.86, H 2.19, O 2.28, O 2.77", "guest_moves_Å": 1.2, "film's_largest_move_Å": 3.0}, {"top_eV": 2.57, "top_is": "the highest point of a pull or a band, as no saddle converged", "neighbours_at_the_top_Å": "H 1.65, H 1.72, C 1.82, O 2.28, O 2.62", "next_site_eV": 1.76, "neighbours_there_Å": "H 1.66, H 1.70, C 1.83, H 2.17, O 2.18", "guest_moves_Å": 1.3, "film's_largest_move_Å": 4.1}, {"top_eV": 5.23, "top_is": "the highest point of a pull or a band, as no saddle converged", "neighbours_at_the_top_Å": "H 1.69, H 1.71, H 1.97, O 2.21, O 2.27, O 2.69", "next_site_eV": 4.37, "neighbours_there_Å": "H 1.68, H 1.72, H 1.98, O 2.16, O 2.30, O 2.70", "guest_moves_Å": 3.4, "film's_largest_move_Å": 2.5}, {"top_eV": 5.36, "neighbours_at_the_top_Å": "H 1.67, H 1.70, H 1.97, O 2.43, O 2.65", "next_site_eV": 4.91, "neighbours_there_Å": "H 1.70, H 1.70, O 2.10, H 2.12, O 2.18, O 2.47", "guest_moves_Å": 3.7, "film's_largest_move_Å": 4.2, "lesser_sites_passed": 2}, {"neighbours_at_the_top_Å": "H 1.76, H 1.79, O 2.17, O 2.22, H 2.23, O 2.27, C 2.29", "next_site_eV": 1.8, "neighbours_there_Å": "C 1.85, O 2.21, O 2.23, O 2.32", "guest_moves_Å": 4.0, "film's_largest_move_Å": 4.7, "lesser_sites_passed": 1}], "film's_bonds_changed_at_the_end": {"made": {"H–H": 1}}, "lasting_change_in_the_film_eV": 4.67}}, "cell 2": {"search": "14 paths that a learned potential proposed, 428 pulls (124 of them drawing together atoms of the film that had lost a bond) and 21 bands met 399 sites and 50 converged saddles, in 30,396 force calls, of which the last 7,998 gained little or nothing.", "barrier_eV": {"r²SCAN+rVV10": 4.43, "PBEsol": 4.91, "HSE06": 4.33, "DD-PBE0": 4.06}, "r²SCAN": {"lowest_site": {"film's_bonds_changed": {"broken": {"C–H": 2}}, "neighbours_Å": "H 1.66, H 1.67, C 2.06, O 2.11, C 2.13", "guest's_Bader_charge_e": 1.87, "cell's_moment_μB": 1.0, "guest's_Hirshfeld_moment_μB": 0.88, "highest_filled_level": {"over_the_film's_valence_edge_eV": 0.16, "share_on_the_guest": 0.61}, "lowest_empty_level": {"over_the_film's_valence_edge_eV": 2.36, "share_on_the_guest": 0.6}, "film's_strain_energy_eV": 9.43, "atoms_within_3.6_Å_of_the_guest_xyz": "H 1.31 0.92 -0.41; H 1.10 0.06 1.25; C -0.15 -1.93 -0.70; O -1.46 0.60 1.40; C -0.86 1.80 -0.76; H -0.04 -2.30 0.36; H -0.06 2.54 -0.83; H 0.26 0.09 -2.82; O 2.41 -1.10 -1.14; Si -2.00 2.09 0.63; Si 1.46 -2.38 -1.50; Si -1.45 0.30 3.07; Si -1.52 1.78 -2.52; O 0.10 0.22 3.46; Si -1.68 -2.75 -1.40; C -0.58 0.43 -3.45; O -2.82 -1.57 -1.41"}, "highest_top": {"distance_from_the_lowest_site_Å": 5.6, "film's_bonds_changed_since_then": {"broken": {"C–H": 1}, "made": {"C–H": 2}}, "neighbours_Å": "H 1.67, H 1.82, H 2.09, H 2.41, O 2.60", "guest's_Bader_charge_e": 1.14, "cell's_moment_μB": 3.0, "guest's_Hirshfeld_moment_μB": 3.26, "highest_filled_level": {"over_the_film's_valence_edge_eV": 0.84, "share_on_the_guest": 0.66}, "film's_strain_energy_eV": 5.39, "atoms_within_3.6_Å_of_the_guest_xyz": "H -1.29 -0.50 -0.92; H 0.50 1.69 -0.46; H -0.77 -1.87 0.53; C 0.10 2.32 0.49; H 1.07 -2.02 0.75; C 0.17 -2.41 0.22; O 1.01 -1.11 -2.13; O -2.48 1.28 0.43; Si 0.54 -2.61 -1.60; Si 1.05 2.20 2.11; H 0.53 3.21 0.01; Si -1.71 2.70 0.76; O 0.22 1.25 3.13; O 2.51 1.59 1.86; H -1.91 -1.32 2.69"}, "hops": [{"top_eV": 1.98, "neighbours_at_the_top_Å": "H 1.65, H 1.80, C 1.91, H 2.05, O 2.15, O 2.71", "next_site_eV": 1.11, "neighbours_there_Å": "H 1.65, H 1.67, C 1.85, O 2.16, H 2.17, O 2.81", "guest_moves_Å": 0.4, "film's_largest_move_Å": 3.2}, {"top_eV": 2.22, "top_is": "the highest point of a pull or a band, as no saddle converged", "neighbours_at_the_top_Å": "H 1.66, C 2.20, O 2.32, O 2.35, O 2.59", "next_site_eV": 0.67, "neighbours_there_Å": "H 1.68, C 2.10, O 2.17, O 2.19", "guest_moves_Å": 3.1, "film's_largest_move_Å": 3.6, "lesser_sites_passed": 4}, {"top_is": "the highest point of a pull or a band, as no saddle converged", "neighbours_at_the_top_Å": "H 1.67, H 1.82, H 2.09, H 2.41, O 2.60", "next_site_eV": 2.59, "neighbours_there_Å": "H 1.67, H 1.67, C 2.22, O 2.24, O 2.29, O 2.75", "guest_moves_Å": 4.0, "film's_largest_move_Å": 3.2}, {"top_eV": 3.92, "top_is": "the highest point of a pull or a band, as no saddle converged", "neighbours_at_the_top_Å": "H 1.68, O 2.16, O 2.18, H 2.41, O 2.42", "next_site_eV": 2.75, "neighbours_there_Å": "H 1.68, O 2.13, O 2.13", "guest_moves_Å": 1.6, "film's_largest_move_Å": 1.6, "lesser_sites_passed": 1}, {"top_eV": 4.02, "neighbours_at_the_top_Å": "H 1.71, O 2.14, O 2.14, O 2.23", "next_site_eV": 2.2, "neighbours_there_Å": "H 1.67, H 1.69, C 2.11, O 2.15, O 2.29, O 2.45", "guest_moves_Å": 2.3, "film's_largest_move_Å": 3.9, "lesser_sites_passed": 2}, {"top_eV": 3.19, "neighbours_at_the_top_Å": "H 1.66, H 1.67, C 2.04, H 2.39, O 2.62, O 2.70, O 2.86", "next_site_eV": 2.71, "neighbours_there_Å": "H 1.66, H 1.68, C 2.14, O 2.23, O 2.45, O 2.46", "guest_moves_Å": 2.3, "film's_largest_move_Å": 1.9, "lesser_sites_passed": 2}], "film's_bonds_changed_at_the_end": {"broken": {"C–H": 3}, "made": {"C–H": 3}}, "lasting_change_in_the_film_eV": 0.51}}, "cell 3": {"search": "10 paths that a learned potential proposed, 347 pulls (41 of them drawing together atoms of the film that had lost a bond) and 9 bands met 183 sites and 34 converged saddles, in 14,178 force calls, of which the last 7,215 gained little or nothing.", "barrier_eV": {"r²SCAN": 2.81, "r²SCAN+rVV10": 2.81, "PBEsol": 2.79, "HSE06": 2.8, "DD-PBE0": 3.03}, "r²SCAN": {"lowest_site": {"film's_bonds_changed": {"broken": {"C–H": 1}}, "neighbours_Å": "H 1.71, C 2.14, O 2.15, O 2.17, O 2.43", "guest's_Bader_charge_e": 1.53, "cell's_moment_μB": 3.0, "guest's_Hirshfeld_moment_μB": 2.47, "highest_filled_level": {"over_the_film's_valence_edge_eV": 0.96, "share_on_the_guest": 0.67}, "lowest_empty_level": {"over_the_film's_valence_edge_eV": 3.52, "share_on_the_guest": 0.63}, "film's_strain_energy_eV": 5.53, "atoms_within_3.6_Å_of_the_guest_xyz": "H 0.80 -1.37 -0.64; C 1.61 1.28 0.60; O -1.00 0.47 -1.84; O 0.48 -0.53 2.05; O -0.94 1.97 1.07; H 2.43 1.43 -0.11; Si 2.04 0.16 1.99; H -2.87 -0.26 0.66; Si 0.55 2.76 0.91; O -0.99 -2.51 1.44; Si -0.71 -1.50 2.67; C -3.15 0.60 0.06; Si -2.69 0.43 -1.71; H 1.57 -0.88 -2.67; Si 0.01 0.82 -3.20; H 1.79 1.96 -1.98; Si -2.53 2.21 0.69; H 3.23 -1.32 0.50"}, "highest_top": {"distance_from_the_lowest_site_Å": 0.9, "film's_bonds_changed_since_then": {"made": {"C–H": 1}}, "neighbours_Å": "H 1.81, O 2.16, O 2.24", "guest's_Bader_charge_e": 0.98, "cell's_moment_μB": 3.0, "guest's_Hirshfeld_moment_μB": 2.65, "highest_filled_level": {"over_the_film's_valence_edge_eV": 1.71, "share_on_the_guest": 0.49}, "lowest_empty_level": {"over_the_film's_valence_edge_eV": 2.78, "share_on_the_guest": 0.55}, "film's_strain_energy_eV": 1.62, "atoms_within_3.6_Å_of_the_guest_xyz": "H 1.52 0.98 -0.12; O -0.73 1.26 -1.60; O -0.29 -1.58 1.55; C 1.63 1.82 0.85; H -2.74 0.68 0.96; Si -2.43 1.31 -1.40; O 0.83 0.18 3.00; Si -0.46 -0.75 3.02; O -0.95 -1.63 -2.61; H 1.86 -0.09 -2.65; Si 2.18 0.84 2.34; C -2.98 1.54 0.33; H 2.57 2.16 0.38; H 3.25 -0.64 0.75; Si 0.25 1.63 -2.98; O -0.88 2.96 1.58; Si -0.40 -3.24 1.26; O -1.87 0.00 2.98; O -2.99 -0.09 -1.95"}, "hops": [{"top_eV": 2.81, "neighbours_at_the_top_Å": "H 1.81, O 2.16, O 2.24", "next_site_eV": 1.39, "neighbours_there_Å": "O 2.15, O 2.16, O 2.88", "guest_moves_Å": 1.3, "film's_largest_move_Å": 2.5, "lesser_sites_passed": 1}, {"top_eV": 2.16, "neighbours_at_the_top_Å": "O 2.09, O 2.31, O 2.56, O 2.78", "next_site_eV": 1.75, "neighbours_there_Å": "O 2.18, O 2.20, O 2.21, O 2.31", "guest_moves_Å": 3.0, "film's_largest_move_Å": 0.5, "lesser_sites_passed": 2}, {"top_eV": 1.97, "top_is": "the highest point of a pull or a band, as no saddle converged", "neighbours_at_the_top_Å": "O 2.17, O 2.44, H 2.48, O 2.58", "next_site_eV": 1.07, "neighbours_there_Å": "O 2.17, O 2.20", "guest_moves_Å": 4.0, "film's_largest_move_Å": 0.4, "lesser_sites_passed": 2}, {"top_eV": 2.42, "neighbours_at_the_top_Å": "H 1.79, O 2.18, O 2.43", "next_site_eV": 1.08, "neighbours_there_Å": "H 1.68, O 2.06, C 2.09", "guest_moves_Å": 1.1, "film's_largest_move_Å": 2.1}, {"top_eV": 1.46, "neighbours_at_the_top_Å": "H 1.72, C 1.98, O 2.19", "next_site_eV": 0.82, "neighbours_there_Å": "H 1.69, C 2.09, H 2.16, O 2.31, O 2.42", "guest_moves_Å": 1.6, "film's_largest_move_Å": 1.2, "lesser_sites_passed": 2}, {"top_eV": 2.8, "neighbours_at_the_top_Å": "H 1.73, H 1.80, O 2.60", "next_site_eV": 0.98, "neighbours_there_Å": "H 1.68, C 2.04, O 2.07", "guest_moves_Å": 1.9, "film's_largest_move_Å": 2.1}], "film's_bonds_changed_at_the_end": {"broken": {"C–H": 1}, "made": {"C–H": 1}}, "lasting_change_in_the_film_eV": 0.0}}}, "doubts": ["Some of these results are doubtful; see the notes after them."], "notes_on_the_results": {"doubts": ["At the highest top in cell 1, the program questions the state or energy in PBEsol (changed_orbitals).", "In cell 1 the guest leaves the film damaged, so a lower way probably exists, which may be a collective one.", "At the highest top in cell 2, in PBEsol, a hole lies in the film, or in a new bond between its anions.", "At the highest top in cell 2, in HSE06 and DD-PBE0, much of the spin lies in the film, away from the guest.", "At the highest top in cell 2, the state in r²SCAN, r²SCAN+rVV10 and PBEsol has a moment of about 3 μB, but the structure was found with 1.", "At the highest top in cell 2, the state in HSE06 and DD-PBE0 has a moment of about 5 μB, but the structure was found with 1.", "The highest top in cell 2 is the highest point of a pull or a band, as no saddle converged, so it's rough.", "At the highest top in cell 3, the state in HSE06 and DD-PBE0 has a moment of about 5 μB, but the structure was found with 3.", "At the highest top in cell 3, the program questions the state or energy in HSE06 and DD-PBE0 (changed_orbitals).", "In the single step over the highest top in cell 3, one of the film's atoms moves 2.8 Å, and the guest only 0.5 Å. That may be what frees the guest, or a lower chain may avoid it."]}, "run_times": ["further relaxations at one charge, in r²SCAN at the searches' cutoff, in our DFT code, 3 runs (129 atoms): 235 to 270 s each on one H100.", "a stretch of the search for hops, in r²SCAN at the searches' cutoff, in our DFT code, 7 runs (129 atoms): 714 to 4,306 s each on one H100.", "searches for saddles and their ends with a learned potential, and not DFT, 6 runs (129 atoms): 374 to 780 s each on one shared H100.", "saddles from proposed paths, in r²SCAN at the searches' cutoff, in our DFT code, 3 runs (129 atoms): 603 to 1,385 s each on one H100.", "bands that could complete a lower chain, in r²SCAN at the searches' cutoff, in our DFT code, 2 runs (129 atoms): 60 to 192 s each on one H100.", "single points in r²SCAN, with the search for lower states, in our DFT code, 11 runs (128 to 129 atoms): 233 to 779 s each on 8 vCPUs (AMD EPYC 9755, Intel Xeon 6975P-C).", "single points in r²SCAN, then r²SCAN+rVV10, then PBEsol, with the search for lower states, in our DFT code, 8 runs (129 atoms): 168 to 742 s each on 8 vCPUs (AMD EPYC 9755, Intel Xeon 6975P-C, Intel Xeon Platinum 8259CL).", "single points in HSE06, then DD-PBE0, with the search for lower states, in our DFT code, 8 runs (129 atoms): 26 to 47 s each on one H100.", "relaxations of the film with the guest taken out, in r²SCAN at the searches' cutoff, in our DFT code, 3 runs (128 atoms): 190 to 735 s each on 4 vCPUs (AMD EPYC 9755)."]}